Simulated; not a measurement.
{"reaction": "Y(NEtMe)3 + H2O → Y(NEtMe)2(OH) + HNEtMe", "what": "Exchange of NEtMe in tris(ethylmethylamido)yttrium with H2O, in the gas", "ligands": {"NEtMe": "ethylmethylamido", "OH": "hydroxo"}, "about": "Each species is calculated as one uncharged molecule in vacuum, in its lowest form found, whatever its form in a real solid, liquid or vapour. Molecules are chosen to fill series, and some have never been made.", "series": ["Exchange of NEtMe in M(NEtMe)3 with H2O, in the gas", "Exchange of X in YX3 with H2O, in the gas"], "method": {"program": "The DFT code, in Gaussian basis sets, with all electrons and scalar relativity (X2C).", "structures": "Shapes, conformers and spins were searched with the learned potential OrbMol-v2. The lowest few of each spin were then relaxed in PBE0-D3(BJ), which also gave the harmonic vibrations. That used x2c-TZVPPall on C and H, and the energies' basis on other atoms.", "energies": "Single points on those structures, each with a search for lower electronic states, in x2c-TZVPPall (quadruple zeta from K on) with added diffuse functions, and with no counterpoise correction. Open shells are unrestricted, and so is a singlet where that lowers it. Each species has the spin that is lowest in ωB97M-V, which is the main method. ωB97M(2) is a double hybrid.", "CCSD(T)": "On restricted Hartree–Fock orbitals, in x2c-TZVPPall, plus MP2's change on going to x2c-QZVPPall with added diffuse functions. Hf to Hg instead have cc-pwCVTZ-PP and cc-pwCVQZ-PP, with core potentials. The valence is correlated, with any shells just under it, and the rest is frozen. It isn't extrapolated to a complete basis.", "thermal_terms": "An ideal gas at 1 bar, of rigid rotors with PBE0-D3(BJ)'s unscaled harmonic vibrations. The entropy of modes under about 100 cm⁻¹ is damped by Grimme's formula. Only one conformer counts, so entropies and free energies of floppy molecules are rough. All the methods share these terms, and the spin–orbit shift.", "charges_and_bond_orders": "Intrinsic charges and spin populations come from the DFT code's own form of intrinsic atomic orbitals, and bond orders are Wiberg–Mayer indices in similar orbitals.", "spin_orbit_coupling": "Its shift is that of self-consistent two-component PBE0, in a triple-zeta basis with spin–orbit core potentials on heavy atoms. A light degenerate radical has its first-order lowering instead, and a free F, Cl or Br atom has its hydride's shift plus that lowering (an atom's from the DFT code's built-in PBE atom)."}, "check_against_measurements": "This reaction counts as unchecked, as the check had too few cases like it. On 30 measured exchange enthalpies (nearly all the mean, per ligand, of replacing all of a centre's halides, methyls or hydrides with HF or water), ωB97M-V is off by a mean of 5 kJ/mol (11%), and passes the marks that were set beforehand.", "check_of_the_search": "Of 139 random reactions that were searched again, with 2.5 times the effort and other random starts, 0 of 263 species and 2 of 32 saddles came out over 4 kJ/mol lower. The largest fall in a barrier was 41 kJ/mol (13%). The reaction enthalpies moved by a mean of 0.1 kJ/mol (0.04%). That leaves out 1 whose repeat hadn't ended.", "products_less_reactants": {"enthalpy_at_298_K_kJ_per_mol": {"ωB97M-V": -77.1, "PBE0-D3(BJ)": -69.6, "r²SCAN-D4": -70.8, "ωB97M(2)": -76.0, "CCSD(T)": -70.8}, "agreement": "The 5 values agree on its sign. They span 7 kJ/mol, or 10% of ωB97M-V's.", "its_parts_kJ_per_mol": {"ωB97M-V electronic energy": -82.2, "spin–orbit shift": 0.0, "PBE0-D3(BJ) zero-point energy": 8.3, "heating to 298 K": -3.2}, "PBE0-D3(BJ)_entropy_at_298_K_J_per_mol_K": 54, "ωB97M-V_Gibbs_energy_at_1_bar_kJ_per_mol": {"298 K": -93, "500 K": -105, "700 K": -117}, "D3(BJ)_dispersion's_part_of_PBE0's_value_kJ_per_mol": 17.3}, "barrier": {"path": "One step, in the reactant's spin, in which one molecule of the co-reactant binds to the centre, and passes a hydrogen to the leaving ligand's donor atom. No other mechanism was searched, and one may be faster. Any complex of the two reactants isn't calculated here. Where a Lewis acid meets a base such as NH3 or H2O, the barrier from their complex can be higher by 100 kJ/mol or more.", "search": "It's the lowest found in 48 tries with the learned potential OrbMol-v2, refined in ωB97M-V. Only the potential's own saddle, which lies close by, was followed downhill to both sides. ", "check_against_measurements": "This kind of step is unchecked, as the check had no such case. A check on 9 measured activation energies (of β-hydride elimination from alkyls of B, Al and Ga, and of the decay of SiH4, Si2H6 and GeH4) missed its marks, as only 5 gave a saddle in PBE0. With ωB97M-V added for such saddles, 9 of the same cases give one, and ωB97M-V is off by a mean of 10 kJ/mol (6.3%), and most on Si2H6, whose saddle lies under its products. Its changes between like molecules are 83% off, and too few are clear for a verdict.", "notes": ["PBE0-D3(BJ) gave no saddle here that could be followed down to both sides, so for this barrier the structures and vibrations of the saddle and the reactants are ωB97M-V's.", "The saddle lies below the separate reactants, which first bind to each other.", "In enthalpy the saddle lies below the separate products, so parting those takes more than this barrier."], "from_the_separate_reactants_to_the_saddle_without_tunnelling": {"enthalpy_at_298_K_kJ_per_mol": {"ωB97M-V": -89.1, "PBE0-D3(BJ)": -90.2, "r²SCAN-D4": -92.0, "ωB97M(2)": -88.7, "CCSD(T)": -89.8}, "agreement": "The 5 values agree on its sign. They span 3 kJ/mol, or 4% of ωB97M-V's.", "its_parts_kJ_per_mol": {"ωB97M-V electronic energy": -89.1, "spin–orbit shift": 0.0, "ωB97M-V zero-point energy": 4.5, "heating to 298 K": -4.5}, "ωB97M-V_entropy_at_298_K_J_per_mol_K": -143, "ωB97M-V_Gibbs_energy_at_1_bar_kJ_per_mol": {"298 K": -47, "500 K": -16, "700 K": 14}, "D3(BJ)_dispersion's_part_of_PBE0's_value_kJ_per_mol": -6.9}, "saddle_in_ωB97M-V_with_PBE0's_charges_and_orders": {"imaginary_wavenumber_cm⁻¹": 99, "breaking": [{"bond": "O–H", "length_Å": 1.048, "order": 0.59}, {"bond": "Y–N", "length_Å": 2.273, "order": 0.6}], "forming": [{"bond": "N–H", "length_Å": 1.647, "order": 0.22}, {"bond": "Y–O", "length_Å": 2.374, "order": 0.32}], "moving_hydrogen's_intrinsic_charge_e": 0.36, "centre's_intrinsic_charge_e": 1.26, "atoms_Å": "Y 0.000 0.000 0.000; C -3.393 -1.109 2.821; C -2.765 -0.069 1.896; N -2.048 -0.629 0.760; C -2.951 -1.194 -0.234; H -3.901 -0.630 3.659; H -4.127 -1.721 2.296; H -2.626 -1.773 3.225; H -2.072 0.544 2.481; H -3.552 0.615 1.546; H -3.703 -0.466 -0.567; H -2.393 -1.506 -1.124; H -3.496 -2.079 0.118; C 2.448 -0.568 -1.697; C 1.447 -0.109 -2.753; N 0.146 0.104 -2.164; C -0.836 0.462 -3.160; H 2.127 -1.512 -1.238; H 3.435 -0.748 -2.121; H 2.585 0.187 -0.912; H 1.832 0.806 -3.233; H 1.404 -0.869 -3.550; H -0.957 -0.317 -3.928; H -1.817 0.616 -2.701; H -0.577 1.391 -3.689; C 1.484 3.243 -0.616; C 1.496 2.901 0.864; N 0.883 1.620 1.125; C 0.844 1.341 2.547; H 2.029 2.498 -1.198; H 0.461 3.278 -0.998; H 1.946 4.214 -0.798; H 2.535 2.919 1.232; H 0.973 3.696 1.420; H 1.845 1.321 3.002; H 0.395 0.356 2.749; H 0.248 2.075 3.108; O 0.044 -2.107 1.094; H -0.959 -1.805 1.139; H 0.118 -3.045 0.920"}}, "rates": {"method": "Transition-state theory for this one path, with no tunnelling or recrossing, for a free precursor molecule in 100 Pa of the co-reactant. It's capped where the step or its reverse would outrun the collisions of hard spheres 5 Å across. Where the two bind by over about 90 kJ/mol, most of the precursor can be held as their complex, and reacts more slowly than this. It's the forward rate alone, in the high-pressure limit, so a small molecule at a reactor's pressure can be far slower, and a surface far faster. The rates aren't checked against measurements, and an error of 10 kJ/mol changes one 8-fold at 300 °C. The methods share their entropies, whose error can be tenfold too, and isn't in the spread.", "200 °C": "In every method it's at the cap that the reactants' meeting sets, 10^7.0 per s, so the energies don't limit it.", "300 °C": "In every method it's at the cap that the reactants' meeting sets, 10^6.9 per s, so the energies don't limit it.", "400 °C": "In every method it's at the cap that the reactants' meeting sets, 10^6.9 per s, so the energies don't limit it."}, "species": [{"species": "Y(NEtMe)3", "name": "tris(ethylmethylamido)yttrium", "formula": "C9H24N3Y", "spin": "singlet", "starts_relaxed": {"by the learned potential": 48, "by DFT, until clearly higher": 2}, "in_PBE0-D3(BJ)": {"bonds_to_the_centre": [{"ligand": "NEtMe", "count": 3, "distances_Å": {"Y–N": 2.161}, "bond_order": 0.87, "relaxed_force_constant_N_per_m": 210, "ligand's_intrinsic_charge_e": -0.4}], "angles_degrees": {"N–Y–N": [112]}, "centre's_charge_e": {"intrinsic": 1.2, "Bader": 2.07}, "dipole_moment_D": 3.08, "highest_filled_level_eV": -5.25, "orbital_gap_eV": 4.15, "zero_point_energy_kJ_per_mol": 856.8, "entropy_at_298_K_J_per_mol_K": 599, "strongest_harmonic_infrared_bands_[cm⁻¹,km/mol]": [[1199, 225], [1245, 234], [2922, 294], [2935, 890], [2968, 175]], "atoms_Å": "Y 0.000 0.000 0.000; C -1.559 0.785 -2.575; C -1.970 -0.661 -2.344; N -1.229 -1.251 -1.264; C -1.487 -2.659 -1.143; H -1.733 1.406 -1.688; H -0.498 0.846 -2.854; H -2.122 1.239 -3.391; H -1.813 -1.223 -3.281; H -3.059 -0.696 -2.160; H -0.901 -3.092 -0.326; H -1.232 -3.214 -2.062; H -2.546 -2.878 -0.930; C 2.320 -1.980 -0.620; C 2.130 -2.121 0.881; N 1.181 -1.166 1.383; C 1.115 -1.178 2.819; H 1.383 -2.140 -1.168; H 3.038 -2.703 -1.007; H 2.714 -0.985 -0.869; H 1.824 -3.159 1.105; H 3.111 -1.993 1.372; H 2.088 -0.952 3.286; H 0.397 -0.435 3.179; H 0.795 -2.154 3.219; C 1.011 2.508 1.551; C -0.492 2.535 1.779; N -1.158 1.517 1.013; C -2.588 1.638 1.090; H 1.522 3.277 2.132; H 1.452 1.547 1.843; H 1.247 2.704 0.496; H -0.689 2.429 2.861; H -0.869 3.537 1.509; H -2.967 1.533 2.120; H -2.947 2.615 0.723; H -3.075 0.864 0.490"}}, {"species": "H2O", "name": "water", "formula": "H2O", "smiles": "O", "spin": "singlet"}, {"species": "Y(NEtMe)2(OH)", "name": "bis(ethylmethylamido)(hydroxo)yttrium", "formula": "C6H17N2OY", "spin": "singlet", "starts_relaxed": {"by the learned potential": 40, "by DFT, until clearly higher": 3}, "in_PBE0-D3(BJ)": {"bonds_to_the_centre": [{"ligand": "NEtMe", "count": 2, "distances_Å": {"Y–N": 2.167}, "bond_order": 0.86, "relaxed_force_constant_N_per_m": 177, "ligand's_intrinsic_charge_e": -0.43}, {"ligand": "OH", "count": 1, "distances_Å": {"Y–O": 2.026}, "bond_order": 0.93, "relaxed_force_constant_N_per_m": 288, "ligand's_intrinsic_charge_e": -0.47}], "angles_degrees": {"N–Y–N": [117], "N–Y–O": [121, 122]}, "centre's_charge_e": {"intrinsic": 1.33, "Bader": 2.15}, "dipole_moment_D": 0.59, "highest_filled_level_eV": -5.48, "orbital_gap_eV": 4.26, "zero_point_energy_kJ_per_mol": 604.0, "entropy_at_298_K_J_per_mol_K": 533, "strongest_harmonic_infrared_bands_[cm⁻¹,km/mol]": [[372, 132], [600, 181], [1254, 192], [2931, 210], [2944, 499]], "atoms_Å": "Y 0.000 0.000 0.000; C -0.585 -2.735 -1.929; C -1.405 -2.879 -0.663; N -1.281 -1.736 0.202; C -2.130 -1.877 1.359; H 0.477 -2.598 -1.706; H -0.919 -1.876 -2.519; H -0.679 -3.619 -2.562; H -1.100 -3.802 -0.139; H -2.462 -3.038 -0.939; H -3.199 -1.933 1.097; H -1.899 -2.786 1.937; H -2.013 -1.031 2.047; C 1.697 2.745 1.122; C 0.247 2.884 1.539; N -0.544 1.743 1.161; C -1.902 1.884 1.627; H 1.793 2.616 0.041; H 2.273 3.628 1.404; H 2.165 1.882 1.606; H 0.202 3.037 2.631; H -0.166 3.809 1.100; H -2.523 1.037 1.312; H -1.970 1.942 2.725; H -2.385 2.792 1.232; O 1.636 -0.003 -1.194; H 2.403 -0.008 -1.757"}}, {"species": "HNEtMe", "name": "ethylmethylamine", "formula": "C3H9N", "smiles": "CCNC", "spin": "singlet"}], "run_times": ["search over shapes, conformers and spins, with the learned potential OrbMol-v2, 4 runs (3 to 37 atoms): 13 to 401 s each on 4 vCPUs (AMD EPYC).", "PBE0-D3(BJ) relaxations and vibrations, in the DFT code, 2 runs (27 to 37 atoms): 385 to 690 s each on 16 vCPUs (AMD EPYC).", "single points in four functionals, with PBE0's charges and bond orders, in the DFT code, 4 runs (27 to 40 atoms): 135 to 367 s each on 16 vCPUs (AMD EPYC).", "PBE0-D3(BJ) relaxations and vibrations, in the DFT code, 2 runs (3 to 13 atoms): 7 to 25 s each on 4 vCPUs (AMD EPYC).", "single points in four functionals, with PBE0's charges and bond orders, in the DFT code, 3 runs (3 to 13 atoms): 9 to 39 s each on 4 vCPUs (AMD EPYC).", "PBE0 single points without and with spin–orbit coupling, in the DFT code, 3 runs (37 to 40 atoms): 39 to 48 s each on 16 vCPUs (AMD EPYC).", "CCSD(T) in a triple-zeta basis, and MP2 in a quadruple-zeta one, in the DFT code, 4 runs (27 to 40 atoms): 36 to 96 s each on one H200.", "PBE0 single points without and with spin–orbit coupling, in the DFT code, 3 runs (3 to 13 atoms): 3 to 6 s each on 4 vCPUs (AMD EPYC).", "CCSD(T) in a triple-zeta basis, and MP2 in a quadruple-zeta one, in the DFT code, 2 runs (3 atoms): 3 to 4 s each on 4 vCPUs (AMD EPYC).", "PBE0 single points without and with spin–orbit coupling, in the DFT code (27 atoms): 28 s on 8 vCPUs (AMD EPYC).", "CCSD(T) in a triple-zeta basis, and MP2 in a quadruple-zeta one, in the DFT code (13 atoms): 26 s on 8 vCPUs (AMD EPYC).", "search for the saddle point, with the learned potential OrbMol-v2 (40 atoms): 2,519 s on 4 vCPUs (AMD EPYC).", "PBE0-D3(BJ) saddle search and vibrations, in the DFT code (40 atoms): 3,484 s on 16 vCPUs (AMD EPYC).", "ωB97M-V saddle search, relaxations and vibrations, in the DFT code (40 atoms): 3,204 s on 32 vCPUs (AMD EPYC)."]}